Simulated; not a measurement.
{"what": "Modifying a surface, as before an etch: added HBr, on bare monoclinic WO₃(001)", "coverage": "2 HBr molecules in the cell, which is 1.8 per nm², or 1 for each (1×1) cell of the unreconstructed face", "series": "The coverage changes, through 1, 2, 3, 4 and 6 in the cell.", "method": "Plane-wave PAW DFT in our DFT code, with a smooth cutoff centred on 570 eV, a Γ-centred 2×2 mesh, a dipole correction, and Gaussian smearing of 0.02 eV, extrapolated to zero. Slabs and gases were relaxed in r²SCAN+rVV10. RPBE, rev-vdW-DF2 and HSE06 are single points on the r²SCAN+rVV10 structures and lattice, and of those only rev-vdW-DF2 has dispersion. The cell keeps the untreated lattice, so a modified layer can be strained. Energies have no zero-point, thermal or spin–orbit terms, and none is a barrier. Each slab's energy had a search for lower electronic states, spin-polarised ones included (a lighter one in HSE06). Each gas is the lowest of a few shapes, in each functional's own lowest spin, which needn't be the measured ground state.", "starting_surface": "W₃₂O₉₆, over 108.5 Å². The slab was cut from the bulk crystal, with 4 layers of octahedra, of which the lowest 2 are held. Half of the outer W keep their upright O. Its back is bare and relaxed. The crystal's relaxed lattice is up to 2.5% from the measured one (Acta Cryst. B 25, 1420), and the slab's W planes lie 3 to 4% further apart than in that relaxed crystal.", "search": "Basin hopping with short anneals, on the learned potentials PET-MAD-XS and PET-MAD-S (1.6), which have no spin, tried 5,004 structures, with the added atoms on the surface, in its bonds and beneath it. The lowest structures with other added elements were also tried here, first on a learned potential. The surface's own atoms could move, but none was added or lost. A structure didn't count if a molecule had come off (but for a hydride that hydrogen bonds hold), if two like added atoms had bonded, if one lay among the held atoms, or if it stood over 6 Å above the starting top. DFT calculated 16 of them and relaxed 13, with PET-MAD-S choosing the optimiser's steps. The lowest in this cell needn't be the real surface's form, nor one that it can reach.", "known_errors": "This surface's values haven't been checked against measurements. On elemental metals, r²SCAN+rVV10 overbound 14 measured adatoms by a mean 12% of their bonds (0.41 eV), and RPBE erred by 5%. Against nine measured enthalpies of reactions among main-group gases, the bare electronic energies were off by a mean 2% (0.16 eV) in r²SCAN+rVV10, 8% in RPBE, 5% in rev-vdW-DF2 and 2% in HSE06. Against four of tungsten's fluorides, which also lack spin–orbit coupling, r²SCAN+rVV10 overbound by a mean 7% (0.9 eV). Removal energies haven't been checked against measurements, and aren't etch rates. They can jump by several eV between coverages, with how well the hole heals. Of about 1,600 whose remaining atoms another calculation also reached, a fifth were over 10% lower with the rest in its lowest known form. RPBE's removal energies can be far below the others'. In one test each on Si, TiN and HfO₂, relaxing the slabs in RPBE at its own volume raised them by 1, 5 and 19% (up to 0.65 eV), which closed under a fifth of that difference. A second search, twice as hard and from another seed, ended over 0.05 eV a cell above or below the first in 3 of 78 plain overlayers, and in 33 of 76 rebuilt layers. Those 33 differed by a median 3% of the mean reaction energy (0.04 eV), and four by over 10%. On the same structures and one k-point, VASP differed from our DFT code by a mean 0.7% in both 173 reaction energies (0.01 eV) and 100 removal energies (0.03 eV).", "lowest_structure_in_r²SCAN+rVV10": "The added atoms lie on the surface, and break none of its back bonds. Still whole: 0 of the 2 HBr. Formed, and still on the surface: 1 H₂O (1 bonded to an atom of the surface).", "reaction_energies_eV (negative is downhill)": [{"reaction": "HBr(g) → HBr(surface, split or whole)", "mean_from_the_starting_surface": {"r²SCAN+rVV10": -0.98, "RPBE": 0.02, "rev-vdW-DF2": -0.8, "HSE06": -0.47}, "methods_on_its_sign": "too near zero to tell", "mean_from_1_to_2_in_the_cell": {"r²SCAN+rVV10": -1.17, "RPBE": -0.16, "rev-vdW-DF2": -1.0, "HSE06": -0.65}}], "taking_off_an_atom": {"about": "The energy to take one atom of the surface into the gas, alone or with ligands from within 5 Å. PET-MAD-S ranked up to 12 unlike atoms that have enough within that reach, mostly with only their own and the nearest others, and DFT relaxed what the easiest of those left behind. That had no further search, so each value is an upper bound on its reaction's energy in this cell. A lone atom was taken from a modified site. Bonds and moves are net changes, since a like atom can drop into the hole. Only these products were tried.", "from_this_surface": [{"leaves_as": "WO₂Br₂(g)", "its_unpaired_electrons_in_r²SCAN+rVV10": 0, "energy_eV": {"r²SCAN+rVV10": 4.48, "RPBE": 1.17, "rev-vdW-DF2": 3.84, "HSE06": 2.81}, "methods_on_the_sign": "they agree", "bonds_cut": {"W–O": 5, "W–Br": 1}, "its_ligands": "It had 3 of its 4 ligands, and took 1 from other atoms.", "atoms_tried": 2, "largest_move_of_the_rest_Å": 1.05}, {"leaves_as": "H₂O(g)", "its_unpaired_electrons_in_r²SCAN+rVV10": 0, "energy_eV": {"r²SCAN+rVV10": 1.42, "RPBE": 0.5, "rev-vdW-DF2": 1.23, "HSE06": 0.99}, "methods_on_the_sign": "they agree", "bonds_cut": {"W–O": 1}, "its_ligands": "It had 2 of its 2 ligands already.", "atoms_tried": 9, "largest_move_of_the_rest_Å": 0.37}]}, "the_modified_layer": {"about": "All in r²SCAN+rVV10, as means over each group. For the surface's own atoms, two numbers are the values before and after the modification. Bonds are judged by distance. A back bond joins two of the starting surface's atoms, other than H and terminal groups, and counts as broken once it's 25% longer or another atom has gone into it. ICOHP (more negative for a stronger covalent bond, and not a bond energy) and the bond order ICOBI come from our DFT code's own, still provisional projection, and compare only between bonds of the same elements. Bader's charges are left out where their basins are in doubt. Löwdin's depend on the projection, and show only trends.", "added_atoms": [{"atoms": "2 Br, bonded to 1 W", "height_over_those_Å": 2.46, "Bader_charge_e": -0.43, "Löwdin_charge_e": -0.25, "Br–W": {"length_Å": 2.494, "range_Å": [2.41, 2.57], "ICOHP_eV": -4.26, "ICOBI": 0.82}}, {"atoms": "2 H, bonded to 1 O", "height_over_those_Å": 0.27, "Bader_charge_e": 0.64, "Löwdin_charge_e": 0.43, "H–O": {"length_Å": 0.978, "ICOHP_eV": -9.15, "ICOBI": 0.74}}], "lowest_and_highest_added_atom_over_the_starting_top_Å": [0.02, 0.39], "mean_distance_to_the_nearest_like_added_atom_Å": {"H": 1.56, "Br": 4.08}, "the_surface's_atoms": [{"atoms": "1 O, bonded to 2 H of the added atoms", "rise_Å": -0.23, "Bader_charge_e": [-0.79, -1.22], "change_of_Löwdin_charge_e": -0.26}, {"atoms": "2 W, bonded to 1 Br of the added atoms", "rise_Å": -0.12, "Bader_charge_e": [3.12, 3.04], "change_of_Löwdin_charge_e": -0.14, "back_bonds_an_atom": {"before": 5.0, "kept": 5.0}, "kept_back_bonds": {"to": "O", "length_Å": [1.929, 1.907], "ICOHP_eV": [-6.62, -6.86], "ICOBI": [0.837, 0.881]}}], "broken_back_bonds_in_the_cell": 0}, "levels_eV": {"about": "The edges are the highest filled and lowest empty levels on the mesh, from the vacuum over the top face. The whole slab's are often states of its untreated back, so the upper half's take only levels with a third or more of their weight above about the starting slab's middle, and can jump by 1 eV or more as a level crosses that share. They are a thin slab's, which may be surface states, and aren't the bulk's ionisation energy or electron affinity.", "edges": {"r²SCAN+rVV10": {"before": {"whole_slab": [-8.25, -6.91], "upper_half": [-8.25, -6.83]}, "after": {"whole_slab": [-7.19, -6.9], "upper_half": [-7.19, -6.33]}}, "HSE06": {"before": {"whole_slab": [-9.0, -6.79], "upper_half": [-9.0, -6.71]}, "after": {"whole_slab": [-7.66, -6.79], "upper_half": [-7.66, -6.19]}}}, "rise_of_the_vacuum_level_over_the_held_atoms'_potential": {"r²SCAN+rVV10": -0.01, "RPBE": -0.02, "rev-vdW-DF2": -0.09, "HSE06": -0.01}}, "other_structures": {"others_that_r²SCAN+rVV10_relaxed_to_within_0.01_to_0.2_eV_a_cell": 2, "some_with_other_sites_or_bonds (which needn't be the next lowest)": [{"r²SCAN+rVV10_energy_above_this_one_eV_a_cell": 0.81, "added_atoms": "2 Br bonded to 1 W; 2 H bonded to 1 O. Broken bonds of the surface's own: 1."}]}, "structure": {"about": "Relaxed in r²SCAN+rVV10, in Cartesian Å, and without its 98 deepest atoms.", "cell": [[10.416, 0.0, 0.0], [-0.042, 10.416, 0.0], [0.0, 0.0, 35.0]], "added": ["Br 6.44 8.56 18.23", "Br 9.69 6.10 18.05", "H 10.24 2.09 17.89", "H 8.68 1.99 17.87"], "others": ["O 1.60 8.41 17.78", "O 1.25 3.33 17.68", "O 7.11 3.10 17.66", "O 9.50 1.51 17.61", "W 1.62 8.77 16.14", "O 2.87 10.20 16.14", "O 2.83 5.02 16.13", "O 5.34 4.68 16.11", "W 1.78 3.51 16.07", "O 3.20 2.31 16.05", "W 6.87 3.56 16.03", "O 0.14 9.90 16.01", "O 7.94 10.26 16.01", "W 6.98 8.75 15.89", "O 8.01 4.97 15.88", "O 8.35 7.63 15.86", "O 3.15 7.55 15.65", "O 5.68 2.02 15.54", "O 5.34 9.82 15.51", "O 5.76 7.20 15.50", "O 0.55 7.29 15.48", "W 9.60 6.05 15.48", "O 0.25 4.58 15.43", "W 4.28 6.13 15.40", "W 9.55 1.00 15.40", "O 0.62 2.02 15.38", "O 8.32 2.37 15.36", "W 4.28 0.86 15.36", "O 7.14 8.82 13.85", "O 1.70 9.13 13.85"]}, "run_times": ["r²SCAN+rVV10 relaxation of the starting surface in our DFT code, with other functionals' single points (128 atoms): 674 s on 16 vCPUs (AMD EPYC).", "r²SCAN+rVV10 relaxations of a gas in our DFT code, with other functionals' single points, 3 runs (2 to 5 atoms): 236 to 800 s each on 8 vCPUs (AMD EPYC, AMD EPYC 9755).", "relaxations with the treatment undone, on the learned potential PET-MAD-S (1.6): 33 s on 16 vCPUs (Intel Xeon 6975P-C).", "HSE06 single points in our DFT code, from r²SCAN+rVV10's states, 2 runs (128 to 132 atoms): 51 to 134 s each on one H100.", "basin hopping on the learned potentials PET-MAD-XS and PET-MAD-S (1.6), 2 runs (132 atoms): 1,274 to 1,854 s each on 16 vCPUs (AMD EPYC, Intel Xeon).", "r²SCAN+rVV10 relaxations of a coverage's candidates in our DFT code, with other functionals' single points (132 atoms): 6,187 s on 16 vCPUs (AMD EPYC).", "relaxations with a learned potential, and not DFT, 2 runs (132 atoms): 2 to 3 s each on one shared H100.", "r²SCAN+rVV10 relaxations of the surfaces that products leave behind, in our DFT code, with other functionals' single points (129 atoms): 4,678 s on 16 vCPUs (AMD EPYC 9755)."]}